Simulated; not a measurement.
{"film": "NiAl", "face": "NiAl(110)", "precursor": "Ni(tmeda)Cl2", "co_reactants": ["Al(CH3)2Cl", "H2"], "abbreviations": {"tmeda": "tetramethylethylenediamine, C6H16N2"}, "about": "A calculated cycle of thermal atomic layer deposition (ALD), in growth on one face of the film itself, so it says nothing of nucleation on another material. Its values are calculated, and use a measurement only where they say so. The precursor and the process may never have been tried, and volatility wasn't calculated. * marks an adsorbed species, (g) a gas and (s) a solid. Formulas show which atoms are joined, and no multiple bonds.", "caveat": "In rev-vdW-DF2's tests of this slab with Cl, CO and an adatom, a finer k-mesh than the energies' moved an energy of adsorption by up to 0.02 eV (1.2%), a wider cell (where the site was the same) by 0.01 eV (1.1%), and more held layers by 0.04 eV (2.9%), where the percentages are of those energies' mean size.", "series": ["Thermal ALD on NiAl(110) with Al(CH3)2Cl and then H2, in which the metal's precursor changes", "Thermal ALD on NiAl(110) from Ni(tmeda)Cl2, in which the co-reactant changes", "Thermal ALD from Ni(tmeda)Cl2 and Al(CH3)2Cl and then H2, in which the film or its face changes"], "conditions": "Ni(tmeda)Cl2 at 10 Pa for 2 s, then Al(CH3)2Cl at 100 Pa for 10 s, then H2 at 100 Pa for 10 s, each followed by 5 s in vacuum. Single Al(CH3)2Cl units are in equilibrium with larger molecules, which are taken to land as such units with no barrier.", "method": {"slab": "The slab was cut from the crystal at rev-vdW-DF2's lattice (a = 2.881 Å), and is 6.2 Å thick, with its lowest 50% of atoms held and Al and Ni outermost. In rev-vdW-DF2 it had the lowest surface energy of 8 endings of 5 low-index faces that aren't polar, each in its smallest cell, at chemical potentials midway between those of the film's equilibria with its two neighbouring solids.", "dft": "Plane-wave PAW DFT in our DFT code. Each adsorbed fragment and each step was calculated alone on a slab about 11 to 14 Å wide. Learned potentials proposed poses and paths, and rev-vdW-DF2 gave the structures and the adsorbates' harmonic vibrations. r²SCAN+rVV10, optB88-vdW and RPBE are single points on those. optB88-vdW is close kin to rev-vdW-DF2, so their agreement shows little. RPBE has no dispersion, and can leave a molecule unbound on those structures, which acts as a false barrier to its landing, so its kinetics means little for bulky precursors.", "network": "The steps were listed by rule: the loss of each ligand, the scissions of small fragments, chosen transfers of H and of ligands, and the ways to volatile products. A step outside that list may be faster. A metal complex or silane that any of our cycles doses is taken only in the pose in which it lands, even where a step makes it on the face. Some have a form that is lower by 0.2 to about 2 eV, so such a step can be far too slow. A larger ligand breaks down only by the one or two routes that a rough search with the learned potential PET-MAD found easiest, and takes H in one order. That choice matters: for one Ru precursor, adding other cycles' carbon fragments cut the growth 7 to 600 times, and the precursor's own deposition thousands of times. The co-reactant by itself runs on all this cycle's steps, which depend on the precursor's ligands, so its own deposit, and whether growth counts as self-limited, can differ greatly between cycles on one face.", "rates": "Harmonic transition-state theory, on the adsorbates' own modes less a saddle's lowest, with those under 50 cm⁻¹ raised to that, and ideal gases with their full entropy. There's no tunnelling, and equivalent paths count once. Diffusion and a molecule's landing in its adsorbed state are assumed to have no barrier. An atom joins or leaves a solid, with no barrier, as a bare adatom. On a flat face a lone one usually lies well above the solid, so the last ligand may leave more easily at a real step or island. A metal atom can also do so with one of the face's O, as at a kink, and in a further run with one halogen. Either can give etching, which may or may not be real. Where DFT's layers of a compound film's own elements, or of Al or Zn, gather into islands, atoms also pass straight between those and the solids, which can speed etching as well as growth, though a step's values are a lone adatom's. Other atoms first have to leave theirs.", "simulation": "Our own mean-field rate equations, with 15 sites a nm² and nothing fitted to measurements, ran from the clean face for up to 100 cycles. Residues can go on building up for thousands, so even a growth that isn't marked as still changing may later fall, or stop. By-products never return, one with a metal, Si or B but no C or H leaves no faster than its vapour pressure in that functional allows (where it isn't also a reactant, and the calculated solids and 100 Pa of O2 can make it up; RPBE's is often many powers of ten above the others', and can give false etching), and the face keeps its structure. In a cycle, residues stay on top and block the face, and a solid that their chemical potentials favour is only noted. The precursor was also run by itself, on the steps that all its cycles on this face share, and once more with its metal's carbides, nitrides, oxides and phosphides free to grow and one atomic layer of the film within reach. Any carbon of its own can also become graphite, with no barrier, in a third such run, and in no other. In those three its own O, and its N except on a nitride, are crowded as its other fragments are. No other solid has a surface of its own, so the model can miss the growth of an oxide that ends a real window. The cycles ended sooner only where they repeated exactly, or were very slow to integrate. Any others are marked as still changing if their deposit varied by over 5% plus 0.005 atoms a nm² in the last 30, unless they swing. A swing's mean can depend on the time steps. The metal and each calculated compound of the film's two elements can grow, with no barrier to nucleation or to mixing, though a bare metal atom reaches a compound only through its pure solid, and one atomic layer of the earlier film can react in each cycle, or in the whole of a reactant's run by itself. Many windows rest on that depth. Bare foreign adatoms that are under 1e-20 a site name no solid, unless the face also holds islands of them, or bare carbon chains.", "crowding": "A fragment's binding weakens as in DFT's layers of it, or of one with the same two or more atoms other than H, and steeply beyond the densest, which a small cell can make too sharp for a large ligand. Any other, and NH3, is raised by the layer's spreading pressure times its van der Waals footprint, and if it's volatile by at most its binding. Any attraction in DFT's layers is left out, unless single atoms gather into islands. A gas with a calculated vapour pressure counts as volatile above 1e-4 Pa, a sharp switch that can itself start or stop the growth. Only this cycle's own layers lend their curves, so another cycle on this face may crowd the same fragment differently. A molecule that may lie on top of the layer takes almost no room, so one that evaporates slowly can pile up past a layer. A metal complex's saddle is raised as its reactants are, and any other by the mean of its two sides. There are no hydrogen bonds between unlike species, so NH3 and H2O are hindered too much. In 5678 of our rev-vdW-DF2 calculations of a fragment or a saddle in a layer of another, made after this rule was chosen, the mean rise was 0.52 eV, and 0.80 eV by this rule, whose mean error was 0.50 eV (77% of the rises' mean size). 40% of those layers were of O, CO, Cl or F, and 75% on pure metals. A full layer can jam, since a step's products need their whole size in it, which can give a false lack of growth. Growth can be very sensitive to those sizes: making one residue 7% smaller cut one cycle's a hundredfold, and giving fragments that differ only in H their own sizes, in place of one, moved some onsets by over 200 K, in several functionals alike. The model also assumes that H crowds only H, that bare metal atoms crowd only each other, that a co-reactant's own O, N, halogen, Si, B, Al or Zn species crowd only each other (but for O beside a halide or oxide precursor), and that all the rest crowd each other. In DFT's layers those groups do crowd each other. The assumption stands in for a real layer's defects and for reactions on top of it, so the groups' amounts can add up to more than a real face holds. One further run has a single group. Where a layer was calculated in two cells, and its lone fragment binds more strongly in the wider one than in the narrower, that gain is left out, as is any smaller repulsion."}, "checks_against_measurements": ["This model missed our pass mark against published processes (70% of each outcome right, and temperatures within 50 K, better than guessing their median and 75% in order). So did an earlier version, whose cases guided its changes. It ran at its own doses, on flat faces, and is fitted to no case, but wasn't built blind to any. Growth counted, self-limited or not, at any temperature that the paper tried, unless one foreign solid stayed favoured. The figures are rev-vdW-DF2's. Its new cases are too few for a pass. Of 6 processes that grew the metal, it grew it in 3, but all of those are just old cases with one more dose. In 6 that grew an oxide or a nitride, it grew no metal, but nothing else either. For 7 precursors, its temperatures of decomposition were a mean 219 K from the published ones (42% of the absolute temperature; +162 K with its sign), or 120 K (23%; +40 K) if their carbon can become graphite, against 85 K for guessing their median. Many of the published ones are only upper bounds, and one is disputed. On the old cases, which are no test of the changes, it grew the metal in 19 of the 24 that did (RPBE in 4, and rev-vdW-DF2 in 2 if every adsorbate crowds every other), and wrongly in 3 of the 11 that didn't. It was off by 78 K (16%; +58 K) in 18 lowest reported temperatures of growth, against 47 K for guessing, and by 267 K (50%; +255 K) in 8 of decomposition, or 126 K (24%; +37 K) with graphite, against 86 K. Temperatures outside 50 to 650 °C count as those ends, and without graphite 9 of the 15 precursors didn't decompose below 650 °C. Most of the processes that grew the metal burn the ligands of Ru, Rh or Ir, and none confirms the model's growth from a chloride, or of a silicide or an aluminide.", "Against the tabulated enthalpies of 26 whole reactions of 12 precursors (halides, carbonyls and RuO₄), for each molecule of precursor, the mean absolute error was 1.57 eV (47% of the mean size) in rev-vdW-DF2, 1.59 (47%) in r²SCAN+rVV10, 1.94 (57%) in optB88-vdW and 1.76 (52%) in RPBE. Every one was too far uphill in every method, so the methods' spread doesn't show this error. VASP repeated three of them in all but RPBE, and was a further 0.05 to 0.36 eV uphill (2% to 13% of the error). In rev-vdW-DF2, 93 differences between them of over 0.3 eV (5.1 on average) were 15% off, and 95% had the right sign. So rev-vdW-DF2 missed our pass mark (0.5 eV and 15%). For 3 that burn two precursors' ligands, the mean absolute error was 5.53 eV (8.9% of the mean size) in rev-vdW-DF2, 4.46 (7.1%) in r²SCAN+rVV10, 5.67 (9.1%) in optB88-vdW and 4.88 (7.8%) in RPBE. So rev-vdW-DF2 missed our pass mark (the same).", "Against 15 barriers of small molecules on Ru, Rh, Ir and NiAl, derived from measurements (three are those of functionals that match molecular beams, one of them RPBE), the mean absolute error was 0.41 eV (46% of the mean size) in rev-vdW-DF2, 0.50 (55%) in r²SCAN+rVV10, 0.35 (39%) in optB88-vdW and 0.16 (18%) in RPBE. On average rev-vdW-DF2 put the 7 from the gas 0.56 eV (77%) too low, the 5 splittings on the surface 0.29 eV (31%) too low and the 3 recombinations 0.28 eV (22%) too high. In rev-vdW-DF2, 29 differences between them of over 0.2 eV (0.87 on average) were 58% off, and 86% had the right sign. So rev-vdW-DF2 missed our pass mark (0.2 eV and 25%, with differences under 50% off and 85% right in sign). RPBE met it. Trends between faces are barely tested. No measured case had a halogen, a precursor or a large ligand, or was on Mo or a silicide.", "Against 9 binding energies of H, O and small molecules on Ru, Rh and Ir, derived from measurements, the mean absolute error was 0.33 eV (29% of the mean size) in rev-vdW-DF2, 0.49 (43%) in r²SCAN+rVV10, 0.33 (29%) in optB88-vdW and 0.29 (25%) in RPBE. In rev-vdW-DF2, all of them were too strong. RPBE's error is mostly that of NH₃ and two alkanes, which it binds too weakly or not at all. In rev-vdW-DF2, 7 differences between them of over 0.2 eV (0.61 on average) were 25% off, and 100% had the right sign. So rev-vdW-DF2 missed our pass mark (0.2 eV and 25%, with differences under 50% off and 85% right in sign). Trends between faces are barely tested. No measured case had a halogen, a precursor or a large ligand, or was on Mo or a compound."], "this_network": {"fragments": 107, "steps": {"with a saddle": 150, "with no saddle on their lowest proposed path": 4, "with an estimated top": 5, "dropped, since a fragment of theirs falls apart by itself": 1, "left out for want of a value": 2}, "layers": 17, "left_out": ["Ni(tmeda)Cl* + Al(CH3)2Cl2* → Ni(tmeda)(CH3)Cl* + Al(CH3)Cl2*", "Ni(tmeda)Cl2* + H* → Ni(tmeda)Cl* + HCl*"]}, "how_steps_are_given": "Each functional's list is the reaction energy and the barrier (electronic, in eV), and log10 of the rate constant per second at 200, 300 and 400 °C. All are for the bare face, and count from reactants that lie apart, so crowding changes them. A rate is the constant times each reactant's coverage, and a landing's is for one site at its dose's pressure. The bonds and the prefactor are rev-vdW-DF2's, and the prefactor goes with the electronic barrier at 300 °C. The lists of fastest steps rank only scissions, chosen transfers and desorption, and not additions or most other reverse steps, which may be faster.", "cycle": {"simulation": "rev-vdW-DF2's at 375 °C", "outcome": "self-limited growth, off the film's composition, with solid AlN favoured", "its last cycle's balance for each Ni atom, to two figures, without traces but with side reactions, which an endless supply of gas can make huge": "Ni(tmeda)Cl2(g) + 47 Al(CH3)2Cl(g) → 0.43 Ni2Al3(s) + 0.017 Ni3Al4(s) + 0.093 NiAl3(s) + 20 Al(CH3)3(g) + 0.34 AlH(CH3)2(g) + 24 Al(CH3)Cl2(g) + 0.051 AlCl3(g) + 1.9 AlCl(g) + 0.34 tmeda(g) + 0.056 CH2NH(g) + 2 C2H2(g) + 0.91 HCN(g) + 3.6 H2(g) + 9.9 CH3(g) + 0.35 NH3(g)", "route": "One closed route along that cycle's net flows, for one unit of Ni2Al3. Others run beside it, so its net reaction needn't be the balance. On balance this route takes up no H2.", "net": {"reaction": "2 Ni(tmeda)Cl2(g) + 10 Al(CH3)2Cl(g) → Ni2Al3(s) + 7 Al(CH3)Cl2(g) + 2 tmeda(g) + 13 CH3(g)", "electronic energy, and free energy at 200, 300 and 400 °C with each gas at 1 bar, in eV": {"rev-vdW-DF2": [17.97, 10.15, 8.81, 7.47], "r²SCAN+rVV10": [17.09, 9.27, 7.93, 6.59], "optB88-vdW": [18.04, 10.23, 8.88, 7.54], "RPBE": [16.03, 8.22, 6.88, 5.53]}, "agreement": "The functionals agree on the sign at 300 °C, where they differ by up to 2.00 eV, or 25% of its mean size.", "by_other_methods": {"about": "Enthalpy at 298 K, partly from measurement. The gases and the solid's free atoms are in each method, in Gaussians, with rev-vdW-DF2's vibrations. The atoms condense by their elements' measured enthalpies of sublimation (CRC Handbook, 2000), and a compound forms from its elements in rev-vdW-DF2. It has no spin–orbit coupling, whose lowering of a heavy atom would put deposition further downhill. No rate or simulation uses it. Against the tabulated enthalpies of 12 reductions of gaseous halides and oxides by H₂, the mean absolute error was 0.46 eV (20% of the mean size) in ωB97M-V, 0.55 (23%) in ωB97M(2) and 0.35 (15%) in CCSD(T). So ωB97M-V missed our pass mark (0.5 eV and 15%). On the 26 reactions by which the slabs' methods were checked, the mean absolute error was 0.72 eV (21% of the mean size) in ωB97M-V, 0.85 (25%) in ωB97M(2) and 0.32 (9.4%) in CCSD(T). On the 3 that burn ligands, the mean absolute error was 1.68 eV (2.7% of the mean size) in ωB97M-V, 1.68 (2.7%) in ωB97M(2) and 0.32 (2.1%) in CCSD(T) (on the 1 that gave a value). No scored case had Rh or Ir. The double hybrid ωB97M(2) can break down on Ni and Co complexes: it gives 4.0 eV for Ni(CO)4 → Ni + 4 CO, over twice CCSD(T)'s 1.9. No scored case had Co.", "enthalpy_at_25_°C_eV": {"CCSD(T)": 18.13, "ωB97M-V": 18.53, "ωB97M(2)": 19.07}}}, "doses": [{"dose": "Ni(tmeda)Cl2", "sum": "2 Ni(tmeda)Cl2(g) + 2 Al(CH3)* + 3 Al* → Ni2Al3(s) + 2 Al(CH3)Cl2(g) + 2 tmeda(g)", "steps": [{"step": "Ni(tmeda)Cl2(g) → Ni(tmeda)Cl2*", "times": "2", "rev-vdW-DF2": [-1.61, 0.0, 3.7, 3.7, 3.6], "r²SCAN+rVV10": [-1.44, 0.0, 3.7, 3.7, 3.6], "optB88-vdW": [-1.77, 0.0, 3.7, 3.7, 3.6], "RPBE": [-0.08, 0.0, 0.3, 0.3, 0.4]}, {"step": "Ni(tmeda)Cl2* → Ni(tmeda)Cl* + Cl*", "times": "2", "note": "In DFT further bonds parted beyond its top.", "rev-vdW-DF2": [-0.97, 10.5, 10.9, 11.2], "r²SCAN+rVV10": [-0.7, 0.26, 10.1, 10.6, 10.9], "optB88-vdW": [-0.89, 0.25, 10.2, 10.7, 11.0], "RPBE": [-0.56, 8.9, 9.6, 10.1], "bonds_at_the_saddle": "Ni–Cl 2.87 Å", "log10_prefactor": 12.9}, {"step": "Ni(tmeda)Cl* → Ni(tmeda)* + Cl*", "times": "2", "note": "Its lowest proposed path had no saddle. Any further barrier is the height of a pose on that path over the lowest one.", "rev-vdW-DF2": [0.12, 0.16, 11.1, 11.4, 11.6], "r²SCAN+rVV10": [0.08, 0.16, 11.0, 11.3, 11.5], "optB88-vdW": [0.15, 0.17, 11.0, 11.3, 11.5], "RPBE": [0.0, 0.13, 11.4, 11.7, 11.8], "log10_prefactor": 12.8}, {"step": "Ni(tmeda)* → Ni* + tmeda*", "times": "2", "note": "Its top is the highest of several saddles.", "rev-vdW-DF2": [0.54, 0.96, 3.0, 4.7, 5.9], "r²SCAN+rVV10": [0.74, 1.11, 1.4, 3.4, 4.8], "optB88-vdW": [0.51, 0.92, 3.4, 5.1, 6.2], "RPBE": [0.83, 1.12, 1.3, 3.3, 4.7], "bonds_at_the_saddle": "Ni–N 2.78 Å", "log10_prefactor": 13.2}, {"step": "tmeda* → tmeda(g)", "times": "2", "rev-vdW-DF2": [1.45, 1.45, 4.5, 7.0, 8.7], "r²SCAN+rVV10": [1.57, 1.57, 3.3, 5.9, 7.8], "optB88-vdW": [1.57, 1.57, 3.2, 5.9, 7.7], "RPBE": [-0.15, 0.0, 13.0, 13.1, 13.1], "log10_prefactor": 19.7}, {"step": "Al(CH3)* + Cl* → Al(CH3)Cl*", "times": "2", "note": "Its lowest proposed path had no saddle. Any further barrier is the height of a pose on that path over the lowest one.", "rev-vdW-DF2": [-0.4, 0.0, 13.0, 13.1, 13.1], "r²SCAN+rVV10": [-0.31, 0.03, 13.0, 13.1, 13.1], "optB88-vdW": [-0.45, 0.0, 13.0, 13.1, 13.1], "RPBE": [-0.49, 0.02, 13.0, 13.1, 13.1], "log10_prefactor": 13.1}, {"step": "Al(CH3)Cl* + Cl* → Al(CH3)Cl2*", "times": "2", "rev-vdW-DF2": [-0.27, 0.1, 11.2, 11.4, 11.6], "r²SCAN+rVV10": [-0.16, 0.18, 10.4, 10.8, 11.0], "optB88-vdW": [-0.36, 0.08, 11.4, 11.6, 11.7], "RPBE": [0.14, 10.8, 11.0, 11.2], "bonds_at_the_saddle": "Al–Cl 2.62 Å", "log10_prefactor": 12.3}, {"step": "Al(CH3)Cl2* → Al(CH3)Cl2(g)", "times": "2", "rev-vdW-DF2": [1.54, 1.54, 1.4, 4.1, 6.0], "r²SCAN+rVV10": [1.68, 1.68, -0.1, 2.9, 4.9], "optB88-vdW": [1.58, 1.58, 1.0, 3.7, 5.6], "RPBE": [0.63, 0.63, 11.2, 12.1, 12.8], "log10_prefactor": 17.6}, {"step": "Ni* → Ni(s)", "times": "2", "reaction_energy_eV": {"rev-vdW-DF2": -0.96, "r²SCAN+rVV10": -1.2, "optB88-vdW": -0.92, "RPBE": -0.87}}, {"step": "2/3 Ni(s) + Al* → 1/3 Ni2Al3(s)", "times": "3", "reaction_energy_eV": {"rev-vdW-DF2": -1.22, "r²SCAN+rVV10": -1.33, "optB88-vdW": -1.2, "RPBE": -1.33}}]}, {"dose": "Al(CH3)2Cl", "sum": "10 Al(CH3)2Cl(g) → 5 Al(CH3)Cl2(g) + 2 Al(CH3)* + 3 Al* + 13 CH3(g)", "steps": [{"step": "Al(CH3)2Cl(g) → Al(CH3)2Cl*", "times": "10", "rev-vdW-DF2": [-1.16, 0.0, 4.7, 4.9, 4.8], "r²SCAN+rVV10": [-1.28, 0.0, 4.0, 4.8, 4.8], "optB88-vdW": [-1.21, 0.0, 4.5, 4.9, 4.8], "RPBE": [-0.26, 0.0, 2.6, 2.4, 2.2]}, {"step": "Al(CH3)2Cl* → Al(CH3)Cl* + CH3*", "times": "10", "rev-vdW-DF2": [0.03, 0.27, 9.7, 10.2, 10.6], "r²SCAN+rVV10": [-0.17, 0.26, 9.8, 10.3, 10.6], "optB88-vdW": [0.18, 0.29, 9.5, 10.0, 10.4], "RPBE": [0.16, 0.32, 9.2, 9.8, 10.2], "bonds_at_the_saddle": "Al–C 2.88 Å", "log10_prefactor": 12.6}, {"step": "Al(CH3)Cl* → Al(CH3)* + Cl*", "times": "5", "note": "Its lowest proposed path had no saddle. Any further barrier is the height of a pose on that path over the lowest one.", "rev-vdW-DF2": [0.4, 0.4, 9.0, 9.8, 10.4], "r²SCAN+rVV10": [0.31, 0.34, 9.9, 10.6, 11.1], "optB88-vdW": [0.45, 0.45, 8.4, 9.3, 10.0], "RPBE": [0.49, 0.51, 8.0, 9.0, 9.7], "log10_prefactor": 13.3}, {"step": "Al(CH3)Cl* + Cl* → Al(CH3)Cl2*", "times": "5", "values": "as above"}, {"step": "Al(CH3)Cl2* → Al(CH3)Cl2(g)", "times": "5", "values": "as above"}, {"step": "Al(CH3)* → Al* + CH3*", "times": "3", "rev-vdW-DF2": [1.26, 1.47, -3.4, -0.7, 1.2], "r²SCAN+rVV10": [1.33, 1.69, -5.6, -2.5, -0.4], "optB88-vdW": [1.33, 1.47, -3.3, -0.6, 1.3], "RPBE": [1.63, 1.81, -6.9, -3.6, -1.3], "bonds_at_the_saddle": "Al–C 3.02 Å", "log10_prefactor": 12.3}, {"step": "CH3* → CH3(g)", "times": "13", "rev-vdW-DF2": [1.69, 1.69, -0.5, 2.4, 4.4], "r²SCAN+rVV10": [1.69, 1.69, -0.6, 2.4, 4.4], "optB88-vdW": [1.59, 1.59, 0.5, 3.3, 5.2], "RPBE": [1.12, 1.12, 5.5, 7.4, 8.7], "log10_prefactor": 17.2}]}]}, "competing_reactions": {"fastest_steps_of_each_reactant_and_ligand": {"Ni(tmeda)Cl2*": [{"step": "Ni(tmeda)Cl2* + Al* → Ni(tmeda)Cl* + AlCl*", "rev-vdW-DF2": [-2.05, 0.13, 11.3, 11.5, 11.7], "r²SCAN+rVV10": [-1.9, 0.27, 9.8, 10.3, 10.7], "optB88-vdW": [-1.98, 0.1, 11.5, 11.7, 11.9], "RPBE": [-1.99, 0.02, 12.5, 12.5, 12.5], "bonds_at_the_saddle": "Ni–Cl 2.33 Å, Cl–Al 2.71 Å", "log10_prefactor": 12.7}, {"step": "Ni(tmeda)Cl2* + Al(CH3)2* → Ni(tmeda)Cl* + Al(CH3)2Cl*", "note": "Its top isn't a converged saddle, but is held where a learned potential's was. In DFT further bonds parted beyond its top.", "rev-vdW-DF2": [-1.15, 0.03, 10.8, 10.9, 10.9], "r²SCAN+rVV10": [-0.75, 0.04, 10.7, 10.8, 10.8], "optB88-vdW": [-1.15, 0.0, 11.4, 11.4, 11.3], "RPBE": [-0.81, 0.35, 7.4, 8.1, 8.5], "log10_prefactor": 11.1}, {"step": "Ni(tmeda)Cl2* → Ni(tmeda)Cl* + Cl*", "values": "as above"}, {"step": "Ni(tmeda)Cl2* → Ni(tmeda)Cl2(g)", "rev-vdW-DF2": [1.61, 1.61, 0.1, 2.9, 4.9], "r²SCAN+rVV10": [1.44, 1.44, 1.9, 4.4, 6.2], "optB88-vdW": [1.77, 1.77, -1.5, 1.6, 3.8], "RPBE": [0.08, 0.08, 13.0, 13.1, 13.1], "log10_prefactor": 17.1}], "Al(CH3)2Cl*": [{"step": "Al(CH3)2Cl* → Al(CH3)2* + Cl*", "rev-vdW-DF2": [0.18, 0.21, 10.9, 11.3, 11.5], "r²SCAN+rVV10": [0.05, 0.13, 11.8, 12.0, 12.1], "optB88-vdW": [0.27, 0.27, 10.3, 10.8, 11.1], "RPBE": [0.25, 0.31, 9.8, 10.4, 10.8], "bonds_at_the_saddle": "Al–Cl 3.52 Å", "log10_prefactor": 13.1}, {"step": "Al(CH3)2Cl* → Al(CH3)Cl* + CH3*", "values": "as above"}, {"step": "Al(CH3)2Cl* → Al(CH3)2Cl(g)", "rev-vdW-DF2": [1.16, 1.16, 5.7, 7.7, 9.0], "r²SCAN+rVV10": [1.28, 1.28, 4.4, 6.6, 8.1], "optB88-vdW": [1.21, 1.21, 5.1, 7.2, 8.6], "RPBE": [0.26, 0.26, 13.0, 13.1, 13.1], "log10_prefactor": 17.9}], "H2*": [{"step": "H2* → H2(g)", "rev-vdW-DF2": [0.04, 0.04, 11.8, 11.7, 11.6], "r²SCAN+rVV10": [0.04, 0.04, 11.8, 11.7, 11.6], "optB88-vdW": [0.05, 0.05, 11.6, 11.6, 11.5], "RPBE": [-0.01, 0.0, 12.3, 12.1, 11.9], "log10_prefactor": 12.0}, {"step": "H2* → 2 H*", "note": "Its top is the highest of several saddles.", "rev-vdW-DF2": [-0.57, 0.21, 8.8, 9.0, 9.2], "r²SCAN+rVV10": [-0.86, 0.01, 10.9, 10.8, 10.7], "optB88-vdW": [-0.44, 0.33, 7.5, 8.0, 8.3], "RPBE": [-0.36, 0.38, 6.9, 7.5, 7.9], "bonds_at_the_saddle": "H–H 1.26 Å", "log10_prefactor": 10.9}, {"step": "H2* + Cl* → HCl* + H*", "note": "Its top is the highest of several saddles.", "rev-vdW-DF2": [0.55, 0.84, 2.3, 3.7, 4.6], "r²SCAN+rVV10": [0.53, 0.85, 2.2, 3.6, 4.5], "optB88-vdW": [0.62, 0.93, 1.4, 2.9, 4.0], "RPBE": [0.39, 0.82, 2.6, 3.9, 4.8], "bonds_at_the_saddle": "H–H 1.41 Å, H–Cl 1.43 Å", "log10_prefactor": 11.1}], "tmeda*": [{"step": "tmeda* → tmeda(g)", "values": "as above"}, {"step": "tmeda* → CH3N(CH3)CH2CHN(CH3)CH3* + H*", "rev-vdW-DF2": [0.24, 1.18, 2.1, 4.1, 5.5], "r²SCAN+rVV10": [0.08, 1.14, 2.6, 4.5, 5.8], "optB88-vdW": [0.34, 1.29, 0.9, 3.1, 4.6], "RPBE": [0.49, 1.33, 0.5, 2.7, 4.3], "bonds_at_the_saddle": "C–H 1.50 Å", "log10_prefactor": 14.4}, {"step": "tmeda* → CH3N(CH2)CH2CH2N(CH3)CH3* + H*", "rev-vdW-DF2": [0.41, 1.27, 0.7, 2.9, 4.4], "r²SCAN+rVV10": [0.26, 1.21, 1.4, 3.4, 4.8], "optB88-vdW": [0.51, 1.39, -0.5, 1.8, 3.5], "RPBE": [0.63, 1.46, -1.2, 1.2, 3.0], "bonds_at_the_saddle": "C–H 1.54 Å", "log10_prefactor": 14.0}], "CH3*": [{"step": "CH3* → CH2* + H*", "rev-vdW-DF2": [0.4, 0.87, 5.1, 6.5, 7.5], "r²SCAN+rVV10": [0.36, 0.89, 5.0, 6.4, 7.5], "optB88-vdW": [0.43, 0.92, 4.6, 6.1, 7.2], "RPBE": [0.53, 0.96, 4.2, 5.8, 6.9], "bonds_at_the_saddle": "C–H 1.88 Å", "log10_prefactor": 14.2}, {"step": "CH3* → CH3(g)", "values": "as above"}]}, "the_precursor_alone": {"about": "One dose and purge of the precursor on the clean face at 400 °C, in rev-vdW-DF2's simulation.", "gases_given_off_less_taken_up_per_nm2": {"H2(g)": 13, "Ni(tmeda)Cl2(g)": -8.5, "HCl(g)": 7.1, "tmeda(g)": 5.5, "C2H2(g)": 4.2, "AlCl3(g)": 3.2, "HCN(g)": 0.035}, "left_on_each_nm2": {"NCHCHN*": 2.8, "C2*": 1.8, "Ni*": 1.6, "Cl*": 0.36, "N*": 0.31}, "one_of_its_routes": "Ni(tmeda)Cl2(g) → Ni* + 5/6 tmeda(g) + 1/6 NCHCHN* + 1/6 C2H2(g) + 2 HCl(g) + 1/6 C2*", "steps": [{"step": "Ni(tmeda)Cl2(g) → Ni(tmeda)Cl2*", "values": "as above"}, {"step": "Ni(tmeda)Cl2* → Ni(tmeda)Cl* + Cl*", "values": "as above"}, {"step": "Ni(tmeda)Cl* → Ni(tmeda)* + Cl*", "times": "1/6", "values": "as above"}, {"step": "Ni(tmeda)Cl* → NiCl* + tmeda*", "times": "5/6", "rev-vdW-DF2": [0.26, 0.62, 7.2, 8.3, 9.1], "r²SCAN+rVV10": [0.41, 0.79, 5.4, 6.8, 7.8], "optB88-vdW": [0.24, 0.56, 7.8, 8.8, 9.5], "RPBE": [0.32, 0.53, 8.1, 9.1, 9.7], "bonds_at_the_saddle": "Ni–N 2.96 Å", "log10_prefactor": 13.7}, {"step": "Ni(tmeda)* → Ni(CH3N(CH2)CH2CH2N(CH3)CH3)* + H*", "times": "1/6", "rev-vdW-DF2": [0.43, 0.95, 4.7, 6.2, 7.2], "r²SCAN+rVV10": [0.96, 4.6, 6.1, 7.1], "optB88-vdW": [0.46, 1.05, 3.6, 5.3, 6.5], "RPBE": [0.69, 1.02, 3.9, 5.5, 6.7], "bonds_at_the_saddle": "C–H 1.53 Å", "log10_prefactor": 14.5}, {"step": "Ni(CH3N(CH2)CH2CH2N(CH3)CH3)* → Ni* + CH3N(CH2)CH2CH2N(CH3)CH3*", "times": "1/6", "note": "Its top is the highest of several saddles.", "rev-vdW-DF2": [0.52, 0.85, 4.0, 5.5, 6.6], "r²SCAN+rVV10": [0.63, 0.94, 2.9, 4.6, 5.8], "optB88-vdW": [0.56, 0.89, 3.5, 5.1, 6.2], "RPBE": [0.77, 1.12, 1.1, 3.1, 4.5], "bonds_at_the_saddle": "Ni–N 2.62 Å", "log10_prefactor": 12.9}, {"step": "CH3N(CH2)CH2CH2N(CH3)CH3* → CH3N(CH)CH2CH2N(CH3)CH3* + H*", "times": "1/6", "rev-vdW-DF2": [0.18, 0.7, 7.1, 8.1, 8.8], "r²SCAN+rVV10": [0.08, 0.67, 7.3, 8.3, 9.0], "optB88-vdW": [0.22, 0.74, 6.6, 7.7, 8.5], "RPBE": [0.36, 0.88, 5.1, 6.5, 7.5], "bonds_at_the_saddle": "C–H 1.77 Å", "log10_prefactor": 14.2}, {"step": "tmeda* → tmeda(g)", "times": "5/6", "values": "as above"}, {"step": "CH3N(CH)CH2CH2N(CH3)CH3* → CH3N(C)CH2CH2N(CH3)CH3* + H*", "times": "1/6", "rev-vdW-DF2": [-0.06, 0.76, 6.9, 8.2, 9.1], "r²SCAN+rVV10": [-0.17, 0.72, 7.3, 8.5, 9.4], "optB88-vdW": [0.05, 0.88, 5.7, 7.1, 8.2], "RPBE": [-0.25, 0.54, 9.2, 10.1, 10.7], "bonds_at_the_saddle": "C–H 1.47 Å", "log10_prefactor": 14.8}, {"step": "CH3N(C)CH2CH2N(CH3)CH3* → CH3N(C)CH2CH2N(CH2)CH3* + H*", "times": "1/6", "rev-vdW-DF2": [0.54, 1.41, -0.8, 1.5, 3.2], "r²SCAN+rVV10": [0.4, 1.36, -0.3, 2.0, 3.6], "optB88-vdW": [0.65, 1.54, -2.1, 0.5, 2.3], "RPBE": [0.76, 1.69, -3.7, -0.9, 1.2], "bonds_at_the_saddle": "C–H 1.52 Å", "log10_prefactor": 14.0}, {"step": "CH3N(C)CH2CH2N(CH2)CH3* → CH3N(C)CH2CH2N(CH)CH3* + H*", "times": "1/6", "rev-vdW-DF2": [0.16, 0.75, 6.0, 7.2, 8.0], "r²SCAN+rVV10": [0.03, 0.71, 6.3, 7.5, 8.2], "optB88-vdW": [0.21, 0.79, 5.5, 6.8, 7.7], "RPBE": [0.31, 0.9, 4.3, 5.8, 6.8], "bonds_at_the_saddle": "C–H 1.75 Å", "log10_prefactor": 13.7}, {"step": "CH3N(C)CH2CH2N(CH)CH3* → CH3N(C)CH2CH2NCH3* + CH*", "times": "1/6", "rev-vdW-DF2": [-0.08, 0.72, 6.4, 7.6, 8.5], "r²SCAN+rVV10": [-0.14, 0.75, 6.1, 7.4, 8.3], "optB88-vdW": [-0.1, 0.72, 6.3, 7.6, 8.5], "RPBE": [-0.05, 0.63, 7.4, 8.4, 9.2], "bonds_at_the_saddle": "N–C 2.14 Å", "log10_prefactor": 13.9}, {"step": "CH3N(C)CH2CH2NCH3* → CH3N(C)CH2CH2NCH2* + H*", "times": "1/6", "rev-vdW-DF2": [0.03, 0.84, 5.0, 6.3, 7.3], "r²SCAN+rVV10": [-0.13, 0.76, 5.9, 7.1, 7.9], "optB88-vdW": [0.12, 0.95, 3.8, 5.4, 6.4], "RPBE": [0.17, 0.95, 3.8, 5.3, 6.4], "bonds_at_the_saddle": "C–H 1.57 Å", "log10_prefactor": 13.7}, {"step": "CH3N(C)CH2CH2NCH2* → CH3N(C)CH2CH2NCH* + H*", "times": "1/6", "rev-vdW-DF2": [-0.04, 0.53, 8.8, 9.6, 10.1], "r²SCAN+rVV10": [-0.16, 0.47, 9.3, 10.0, 10.5], "optB88-vdW": [0.04, 0.6, 8.0, 8.9, 9.5], "RPBE": [0.03, 0.63, 7.7, 8.7, 9.4], "bonds_at_the_saddle": "C–H 1.60 Å", "log10_prefactor": 14.2}, {"step": "CH3N(C)CH2CH2NCH* → CH3N(C)CH2CH2N* + CH*", "times": "1/6", "rev-vdW-DF2": [-0.28, 0.99, 3.1, 4.9, 6.1], "r²SCAN+rVV10": [-0.3, 1.0, 2.9, 4.7, 6.0], "optB88-vdW": [0.97, 3.2, 5.0, 6.2], "RPBE": [-0.26, 1.04, 2.5, 4.4, 5.7], "bonds_at_the_saddle": "N–C 1.88 Å", "log10_prefactor": 13.5}, {"step": "CH3N(C)CH2CH2N* → CH3NCH2CH2N* + C*", "times": "1/6", "rev-vdW-DF2": [0.14, 1.17, 0.7, 2.8, 4.3], "r²SCAN+rVV10": [0.02, 1.23, 0.0, 2.2, 3.8], "optB88-vdW": [0.05, 1.05, 1.9, 3.8, 5.1], "RPBE": [0.38, 1.3, -0.6, 1.7, 3.3], "bonds_at_the_saddle": "C–N 2.09 Å", "log10_prefactor": 13.1}, {"step": "CH3NCH2CH2N* → CH2NCH2CH2N* + H*", "times": "1/6", "rev-vdW-DF2": [0.28, 1.12, 3.0, 4.9, 6.2], "r²SCAN+rVV10": [0.18, 1.17, 2.5, 4.5, 5.8], "optB88-vdW": [0.32, 1.17, 2.5, 4.4, 5.8], "RPBE": [0.44, 1.12, 3.0, 4.8, 6.2], "bonds_at_the_saddle": "C–H 1.79 Å", "log10_prefactor": 14.7}, {"step": "CH2NCH2CH2N* → CHNCH2CH2N* + H*", "times": "1/6", "rev-vdW-DF2": [-0.02, 0.82, 6.0, 7.3, 8.3], "r²SCAN+rVV10": [-0.14, 0.81, 6.1, 7.4, 8.3], "optB88-vdW": [0.05, 0.86, 5.6, 7.0, 8.0], "RPBE": [0.04, 0.82, 6.0, 7.3, 8.2], "bonds_at_the_saddle": "C–H 1.44 Å", "log10_prefactor": 14.5}, {"step": "CHNCH2CH2N* → NCH2CH2N* + CH*", "times": "1/6", "rev-vdW-DF2": [-0.17, 1.04, 2.9, 4.8, 6.1], "r²SCAN+rVV10": [1.04, 2.9, 4.8, 6.1], "optB88-vdW": [-0.2, 1.08, 2.5, 4.4, 5.8], "RPBE": [-0.17, 1.1, 2.3, 4.3, 5.6], "bonds_at_the_saddle": "C–N 1.88 Å", "log10_prefactor": 13.9}, {"step": "NCH2CH2N* → NCH2CHN* + H*", "times": "1/6", "rev-vdW-DF2": [0.36, 0.92, 4.9, 6.3, 7.3], "r²SCAN+rVV10": [0.26, 0.89, 5.2, 6.6, 7.6], "optB88-vdW": [0.43, 0.98, 4.2, 5.7, 6.9], "RPBE": [0.51, 1.06, 3.4, 5.1, 6.3], "bonds_at_the_saddle": "C–H 1.63 Å", "log10_prefactor": 14.4}, {"step": "NCH2CHN* → NCHCHN* + H*", "times": "1/6", "rev-vdW-DF2": [-0.08, 0.92, 4.7, 6.2, 7.3], "r²SCAN+rVV10": [-0.12, 0.88, 5.1, 6.6, 7.6], "optB88-vdW": [-0.06, 1.01, 3.8, 5.5, 6.6], "RPBE": [-0.1, 1.02, 3.7, 5.4, 6.5], "bonds_at_the_saddle": "C–H 1.54 Å", "log10_prefactor": 14.3}, {"step": "NiCl* → Ni* + Cl*", "times": "5/6", "rev-vdW-DF2": [0.4, 0.44, 8.0, 8.8, 9.4], "r²SCAN+rVV10": [0.41, 0.49, 7.5, 8.4, 9.0], "optB88-vdW": [0.42, 0.44, 8.0, 8.8, 9.4], "RPBE": [0.51, 0.51, 7.4, 8.3, 9.0], "bonds_at_the_saddle": "Ni–Cl 3.06 Å", "log10_prefactor": 12.7}, {"step": "2 CH* → C2H2*", "times": "1/6", "rev-vdW-DF2": [-0.52, 0.97, 2.6, 4.4, 5.7], "r²SCAN+rVV10": [-0.52, 1.05, 1.7, 3.7, 5.1], "optB88-vdW": [-0.5, 0.96, 2.7, 4.5, 5.8], "RPBE": [-0.55, 0.98, 2.5, 4.3, 5.6], "bonds_at_the_saddle": "C–C 2.20 Å", "log10_prefactor": 13.0}, {"step": "C2H2* → C2H2(g)", "times": "1/6", "rev-vdW-DF2": [2.15, 2.15, -5.3, -1.4, 1.3], "r²SCAN+rVV10": [2.46, 2.46, -8.5, -4.1, -1.0], "optB88-vdW": [2.06, 2.06, -4.3, -0.6, 2.0], "RPBE": [1.46, 1.46, 2.0, 4.6, 6.5], "log10_prefactor": 17.5}, {"step": "CH* + C* → CHC*", "times": "1/6", "rev-vdW-DF2": [-0.31, 1.16, 0.8, 2.9, 4.4], "r²SCAN+rVV10": [-0.29, 1.27, -0.4, 2.0, 3.7], "optB88-vdW": [-0.31, 1.13, 1.1, 3.2, 4.7], "RPBE": [-0.33, 1.18, 0.6, 2.8, 4.3], "bonds_at_the_saddle": "C–C 2.28 Å", "log10_prefactor": 13.1}, {"step": "CHC* → C2* + H*", "times": "1/6", "rev-vdW-DF2": [0.31, 1.29, 0.7, 2.9, 4.4], "r²SCAN+rVV10": [1.29, 0.6, 2.8, 4.4], "optB88-vdW": [0.3, 1.3, 0.5, 2.7, 4.3], "RPBE": [0.36, 1.33, 0.2, 2.5, 4.1], "bonds_at_the_saddle": "C–H 1.44 Å", "log10_prefactor": 14.2}, {"step": "Cl* + H* → HCl*", "times": "2", "rev-vdW-DF2": [1.12, 1.27, 1.0, 3.3, 4.9], "r²SCAN+rVV10": [1.4, 1.53, -1.8, 1.0, 3.0], "optB88-vdW": [1.07, 1.26, 1.1, 3.4, 5.0], "RPBE": [0.75, 1.06, 3.2, 5.1, 6.5], "bonds_at_the_saddle": "Cl–H 1.49 Å", "log10_prefactor": 14.4}, {"step": "HCl* → HCl(g)", "times": "2", "rev-vdW-DF2": [11.6, 11.9, 12.1], "r²SCAN+rVV10": [0.24, 0.24, 11.6, 11.9, 12.1], "optB88-vdW": [0.27, 0.27, 11.2, 11.6, 11.9], "RPBE": [0.0, 0.0, 13.0, 13.1, 13.1], "log10_prefactor": 14.0}]}, "by_thermodynamics": {"about": "Each reactant's most favourable overall reaction by itself or with the film, whatever its rate, among the calculated solids and this network's gases, by rev-vdW-DF2's free energy at 300 °C.", "Ni(tmeda)Cl2": {"reaction": "49/6 NiAl(s) + Ni(tmeda)Cl2(g) → 11/6 Ni5Al3(s) + 2/3 AlCl3(s) + 2 AlN(s) + 2 C(s) + 4 CH4(g)", "electronic energy, and free energy at 200, 300 and 400 °C with each gas at 1 bar, in eV": {"rev-vdW-DF2": [-8.1, -10.18, -10.52, -10.87], "r²SCAN+rVV10": [-7.66, -9.73, -10.08, -10.42], "optB88-vdW": [-8.83, -10.91, -11.26, -11.6], "RPBE": [-7.1, -9.17, -9.52, -9.86]}, "agreement": "The functionals agree on the sign at 300 °C, where they differ by up to 1.74 eV, or 17% of its mean size."}, "Al(CH3)2Cl": {"reaction": "4/3 NiAl(s) + Al(CH3)2Cl(g) → 2/3 Ni2Al3(s) + 1/3 AlCl3(s) + 1/2 C(s) + 3/2 CH4(g)", "electronic energy, and free energy at 200, 300 and 400 °C with each gas at 1 bar, in eV": {"rev-vdW-DF2": [-1.4, -1.21, -1.17, -1.13], "r²SCAN+rVV10": [-1.47, -1.28, -1.24, -1.2], "optB88-vdW": [-1.41, -1.22, -1.18, -1.15], "RPBE": [-0.9, -0.7, -0.67, -0.63]}, "agreement": "The functionals agree on the sign at 300 °C, where they differ by up to 0.57 eV, or 54% of its mean size."}, "H2": "none"}, "decomposition_in_the_gas": {"method": "Single points in Gaussian bases in our DFT code, on PBE0-D3(BJ) structures, for the single steps that a search with the learned potential OrbMol-v2 found likeliest. Saddles have transition-state theory's rates, and bonds that break without one a ceiling, from rejoining at every collision. The rates are for 10 Pa of the vapour in 100 Pa of N2, and are forward ones alone, so less is lost where the products rejoin. Surfaces, chains and routes of several steps aren't counted, and can be far faster. Against 5 measured rates of silanes' and aluminium alkyls' eliminations at high pressure, the rates were off by a mean factor of 18.1 in ωB97M-V, 19.8 in PBE0-D3(BJ) and 86.0 in r²SCAN-D4. As free-energy barriers, in ωB97M-V, 8 differences between them of over 0.2 eV (0.68 on average) were 29% off, and 100% had the right sign. So ωB97M-V missed our pass mark (tenfold, with differences under 50% off and 85% right in sign). No transition metal's rate was checked, nor the slowing at low pressure. These rates aren't in the simulation.", "Ni(tmeda)Cl2": {"fastest_at_400_°C": "Ni(tmeda)Cl2 → NiCl2 + tmeda", "doubts": ["Some of these results are doubtful; see the notes after them."], "log10 of a ceiling on the calculated channels' forward rate per second at 200, 300 and 400 °C": {"ωB97M-V": [-6.5, -2.2, 0.9], "PBE0-D3(BJ)": [-5.7, -1.5, 1.4], "r²SCAN-D4": [-5.7, -1.4, 1.5], "ωB97M(2)": [-7.6, -3.0, 0.1], "CCSD(T)": [-9.4, -4.5, -1.1]}, "notes_on_the_results": {"doubts": ["ωB97M-V's energy of Ni(tmeda)Cl2 → NiCl2 + tmeda is 26 kJ/mol below CCSD(T)'s 269 (both electronic), so the main value is unsure."]}}, "Al(CH3)2Cl": {"fastest_at_400_°C": "Al(CH3)2Cl → Al(CH3)Cl + CH3", "doubts": ["Some of these results are doubtful; see the notes after them."], "log10 of a ceiling on the calculated channels' forward rate per second at 200, 300 and 400 °C": {"ωB97M-V": [-21.8, -14.8, -9.9], "PBE0-D3(BJ)": [-19.4, -12.7, -8.2], "r²SCAN-D4": [-18.0, -11.5, -7.2], "ωB97M(2)": [-21.3, -14.4, -9.6], "CCSD(T)": [-20.6, -13.8, -9.1]}, "notes_on_the_results": {"doubts": ["The splitting of Al2(CH3)4Cl2 isn't counted as decomposition. In ωB97M-V, 0.942% of the formula units in 10 Pa are single Al(CH3)2Cl at 100 °C, and 100% at 400 °C. The total lacks their reactions with each other, and the oligomers' own channels."]}}, "H2": {"fastest_at_400_°C": "H2 → 2 H", "log10 of a ceiling on the calculated channels' forward rate per second at 200, 300 and 400 °C": {"ωB97M-V": [-39.8, -31.6, -25.8], "PBE0-D3(BJ)": [-38.0, -30.1, -24.5], "r²SCAN-D4": [-39.4, -31.3, -25.6], "ωB97M(2)": [-39.8, -31.6, -25.8], "CCSD(T)": [-40.2, -31.9, -26.1]}}}}, "simulated_growth": {"about": "Simulated every 25 °C. Growth is the metal's atoms a nm² in the last cycle, and counts from 0.15. It's unlimited, as in chemical vapour deposition, if it's over 30 or if a dose of the precursor by itself still deposits over a quarter as much after 200 to 1,900 s of it, on the shared steps, which lack any traps or routes that this cycle's add. That deposit may then still be changing, by tenfold or more. What one reactant deposits otherwise is named at about that share, and etching is a net loss of the metal. Such rates assume an endless supply of gas. Self-limited growth needn't be saturated, since the cycle may clear the residues that stop a reactant by itself. A window is where growth is self-limited, the metal's share of the deposit is within 9 at.% of the film's, the precursor doesn't go on depositing with its residues, and no foreign solid is named. One is named only if it's favoured at the end of every dose (in unlimited growth, of the precursor's), among the elements and the incomplete set of compounds, nearly all binary, that were calculated. The face also has to hold over one atom a nm² of each of its foreign elements, even if only in whole ligands, so a solid may be favoured within a window too. Of several, the one that gains most for each of its atoms is named, though another may be more stable. Where the cycles swing, and no solid passes that test in all of them, one that passes it in over half of them is named. Wherever growth passed those tests as self-limited, up to five cycles were also run with the precursor's dose 100 times as long, and likewise with that of any co-reactant with Al or Zn. The precursor's part of a deposit is its metal, and that co-reactant's is all the rest. Unless that part was then under 4.5 atoms a nm², or under 7.5 times the usual growth, whole runs followed with the dose 10 and 100 times as long, and one that swings gives its mean. A rise from one length to the next is steep if each usual dose's length adds over 0.15 atoms a nm², and over a quarter of the usual growth. Growth doesn't count as self-limited where that part passes 45 atoms a nm² (80 for the precursor on a metal, with a co-reactant of Si or B, or with one of Al or Zn where the precursor alone deposits under 0.15) with or after a steep rise, even if it then levels off. Where the hundredfold dose gave under 45, but over 13.5 and over 22.5 times the usual growth, a dose 1,000 times as long was run too, which counts only if its own rise is steep. All those runs start from the clean face, which a longer dose can poison sooner, so a rise can be missed. The amounts are given up to 400 °C, and not for the further runs. All four functionals put every checked deposition from a halide, a carbonyl or RuO4 too far uphill, by about half of its enthalpy's mean size, so a lack of growth, or etching, may be false even where they agree.", "doubt": "The precursor's carbon has no sink in the model's main runs, so any that stays shuts the face, and limits the growth by assumption. A lack of deposition by the precursor alone, or a window's upper end, is therefore no sign that it's stable. In the other limit, if its carbon can also become graphite with no barrier, which may be too easy, the precursor alone first goes on depositing at 425 °C in rev-vdW-DF2. Only bare C atoms and chains become graphite, so any other fragments can jam the face, and delay that by over 100 K. Each functional takes free Ni(tmeda)Cl2 at its own lowest spin, with 0 unpaired electrons in rev-vdW-DF2, but 2 in r²SCAN+rVV10 and 2 in RPBE. On the face they all began from rev-vdW-DF2's spin, so one that favours another may bind it too weakly, by up to several tenths of an eV. ", "rev-vdW-DF2": {"outcomes": {"50 to 75 °C": "no growth of NiAl, with solid C favoured", "100 °C": "self-limited growth, off the film's composition, with solid C favoured", "125 to 175 °C": "no growth of NiAl, with solid C favoured", "200 to 325 °C": "no growth of NiAl, with solid AlN favoured", "350 to 375 °C": "self-limited growth, off the film's composition, with solid AlN favoured", "400 °C": "self-limited growth, off the film's composition, with solid C favoured", "425 °C": "self-limited growth, off the film's composition, with solid C favoured; a dose converts or removes nearly all of the main solid within reach, so the amounts may depend on that assumed depth", "450 to 650 °C": "self-limited growth, off the film's composition; a dose converts or removes nearly all of the main solid within reach, so the amounts may depend on that assumed depth"}, "°C": [100, 150, 200, 250, 300, 350, 400], "Ni in a cycle": [0.18, 0, 0, 0, 0.022, 0.38, 5.4], "Al in a cycle": [0, 0, 0, 0.0062, 0.035, 0.59, 10], "Ni from the precursor alone, with no sink for its carbon": [0, 0, 0.018, 0, 0.011, 0, 0], "Ni from the precursor alone, if its residues can form solids, and its carbon graphite, with no barrier": [0, 0, 0.019, 0.007, 0.014, 0, 0.014], "still_changing_in_the_last_cycle": "50, 100 to 125 and 250 °C", "earlier_cycles_that_did_grow_where_the_last_doesn't,_if_ten_or_more": {"125 °C": 55, "150 °C": 16, "175 °C": 15, "200 °C": 15, "325 °C": 17}, "C left in broken ligands by its first dose": [0.74, 0.93, 1.0, 2.8, 5.7, 6.2, 9.1], "at_75_°C_where_the_cycles_give_no_growth": {"left_on_each_nm2": {"C2H2*": 2.4, "Al(CH3)Cl2*": 1.8, "CH3N(C)CH2CH2N(CH3)CH3*": 1.0, "AlCl3*": 0.54}, "most_limiting_step": "CH3CH* + H* → C2H5*, in the dose and purge of H2. Its barrier on the bare face is 0.43 eV. Made ten times faster both ways, it raises the growth a few cycles later from 0.083 to 0.26, the most of 23 tried that pile up no residue. Over the last 20 of 200 more cycles the mean growth is 0.15 with that haste, and 0.074 without."}}, "r²SCAN+rVV10": {"outcomes": {"50 to 125 °C": "no growth of NiAl, with solid C favoured", "150 to 325 °C": "no growth of NiAl, with solid AlN favoured", "350 °C": "growth, off the film's composition, with solid AlN favoured; the co-reactant by itself, from the clean face, goes on depositing its own metal", "375 °C": "growth, off the film's composition, with solid AlN favoured; a dose converts or removes nearly all of the main solid within reach, so the amounts may depend on that assumed depth; the deposit rises steeply with a longer dose of Al(CH3)2Cl, to several layers", "400 °C": "growth, off the film's composition, with solid C favoured; a dose converts or removes nearly all of the main solid within reach, so the amounts may depend on that assumed depth; the deposit rises steeply with a longer dose of Al(CH3)2Cl, to several layers", "425 to 475 °C": "growth, off the film's composition, with solid C favoured; the deposit rises steeply with a longer dose of Al(CH3)2Cl, to several layers", "500 °C": "the cycles deposit an excess of the co-reactant's metal, off the film's composition, with solid C favoured", "525 to 650 °C": "the cycles deposit an excess of the co-reactant's metal, off the film's composition"}, "°C": [100, 150, 200, 250, 300, 350, 400], "Ni in a cycle": [0.11, 0, 0, 0, 0.039, 0.58, 2.6], "Al in a cycle": [0, 0, 0, 0.038, 0.73, 2.3, 6.6], "Ni from the precursor alone, with no sink for its carbon": [0, 0, 0.0087, 0, 0, 0, 0], "Ni from the precursor alone, if its residues can form solids, and its carbon graphite, with no barrier": [0, 0, 0.013, 0, 0, 0.0097, 0.019], "atoms from Al(CH3)2Cl alone, in one dose after a long exposure of the clean face": [0, 0, 0.011, 0.014, 0.043, 0.26, 0.048], "atoms a nm² in a cycle with longer doses of Al(CH3)2Cl": {"375 °C": {"times as long": [1, 10, 100], "Ni": [2.7, 2.3, 2.4], "Al": [5.9, 12, 87]}, "400 °C": {"times as long": [1, 10, 100], "Ni": [2.6, 2.5, 2.6], "Al": [6.6, 22, 170]}}, "still_changing_in_the_last_cycle": "100 to 150 and 225 °C", "earlier_cycles_that_did_grow_where_the_last_doesn't,_if_ten_or_more": {"125 °C": 20, "150 °C": 10, "175 °C": 14, "325 °C": 10}, "C left in broken ligands by its first dose": [1.5, 3.6, 5.0, 5.9, 10, 11, 11], "at_325_°C_where_the_cycles_give_no_growth": {"left_on_each_nm2": {"Al*": 13, "Al(CH3)*": 5.7, "NCHCHN*": 4.6, "AlCl*": 0.83}, "most_limiting_step": "NCH2CHN* → CH2CHN* + N*, in the dose and purge of H2. Its barrier on the bare face is 1.47 eV. Made ten times faster both ways, it raises the growth a few cycles later from 0.15 to 1.4, the most of 68 tried that pile up no residue. Over the last 20 of 200 more cycles the mean growth is 1.4 with that haste, and 0.15 without."}}, "optB88-vdW": {"outcomes": {"50 °C": "no growth of NiAl, with solid C favoured", "75 to 175 °C": "self-limited growth, off the film's composition, with solid C favoured", "200 °C": "no growth of NiAl, with solid C favoured", "225 to 300 °C": "no growth of NiAl, with solid AlN favoured", "325 to 450 °C": "self-limited growth, off the film's composition, with solid AlN favoured", "475 °C": "self-limited growth, off the film's composition, with solid C favoured; a dose converts or removes nearly all of the main solid within reach, so the amounts may depend on that assumed depth", "500 °C": "self-limited growth, off the film's composition; a dose converts or removes nearly all of the main solid within reach, so the amounts may depend on that assumed depth", "525 to 575 °C": "self-limited growth, off the film's composition", "600 to 650 °C": "self-limited growth, off the film's composition; a dose converts or removes nearly all of the main solid within reach, so the amounts may depend on that assumed depth"}, "°C": [100, 150, 200, 250, 300, 350, 400], "Ni in a cycle": [1.6, 1.5, 0, 0, 0.084, 0.6, 2.2], "Al in a cycle": [0, 0.019, 0, 0.03, 0.12, 0.9, 3.4], "Ni from the precursor alone, with no sink for its carbon": [0, 0.0064, 0, 0, 0.0067, 0, 0], "Ni from the precursor alone, if its residues can form solids, and its carbon graphite, with no barrier": [0, 0.0064, 0, 0, 0.0069, 0, 0], "atoms a nm² in a cycle with longer doses of Ni(tmeda)Cl2": {"325 °C, where a longer dose's amounts are still changing": {"times as long": [1, 10, 100], "Ni": [0.31, 0.098, 0], "Al": [0.46, 0.15, 0.0058]}, "350 °C": {"times as long": [1, 10, 100], "Ni": [0.6, 0.12, 0.018], "Al": [0.9, 0.18, 0.026]}}, "atoms a nm² in a cycle with longer doses of Al(CH3)2Cl": {"325 °C": {"times as long": [1, 10, 100], "Ni": [0.31, 0.36, 0.49], "Al": [0.46, 0.55, 0.73]}}, "still_changing_in_the_last_cycle": "125 to 250 °C", "earlier_cycles_that_did_grow_where_the_last_doesn't,_if_ten_or_more": {"200 °C": 61, "225 °C": 33, "250 °C": 23, "275 °C": 13, "300 °C": 11}, "C left in broken ligands by its first dose": [0.014, 0.027, 0.08, 0.88, 0.66, 0.8, 1.8], "at_50_°C_where_the_cycles_give_no_growth": {"left_on_each_nm2": {"Cl*": 6.8, "Al(CH3)Cl2*": 2.9, "C2H2*": 0.81, "Ni*": 0.1}}}, "RPBE": {"outcomes": {"50 to 125 °C": "no growth of NiAl", "150 to 375 °C": "no growth of NiAl, with solid C favoured", "400 to 475 °C": "no growth of NiAl", "500 to 650 °C": "self-limited growth"}, "°C": [100, 150, 200, 250, 300, 350, 400], "Ni in a cycle": [0, 0, 0, 0.0094, 0.015, 0.038, 0.07], "Al in a cycle": [0, 0, 0.0077, 0.015, 0.022, 0.054, 0.1], "Ni from the precursor alone, with no sink for its carbon": [0, 0, 0, 0.011, 0.014, 0.011, 0.011], "Ni from the precursor alone, if its residues can form solids, and its carbon graphite, with no barrier": [0, 0, 0, 0.011, 0.018, 0.0097, 0.0099], "C left in broken ligands by its first dose": [0, 0, 0, 0, 0.037, 0.1], "at_400_°C_where_the_cycles_give_no_growth": {"left_on_each_nm2": {"Al*": 6.1, "Al(CH3)*": 0.92}, "most_limiting_step": "Ni(tmeda)Cl2* → Ni(tmeda)Cl* + Cl*, in the dose and purge of Ni(tmeda)Cl2. Its barrier on the bare face is 0.37 eV. Made ten times faster both ways, it raises the growth a few cycles later from 0.07 to 0.45, the most of 64 tried that pile up no residue. Over the last 20 of 200 more cycles the mean growth is 0.45 with that haste, and 0.07 without."}}, "rev-vdW-DF2, if every adsorbate crowds every other": {"50 to 75 °C": "no growth of NiAl, with solid C favoured", "100 to 200 °C": "self-limited growth, off the film's composition, with solid C favoured", "225 °C": "self-limited growth, with solid C favoured; a dose converts or removes nearly all of the main solid within reach, so the amounts may depend on that assumed depth", "250 °C": "self-limited growth, with solid AlN favoured", "275 °C": "no growth of NiAl, with solid C favoured", "300 to 400 °C": "no growth of NiAl, with solid AlN favoured", "425 to 450 °C": "self-limited growth, with solid AlN favoured; a dose converts or removes nearly all of the main solid within reach, so the amounts may depend on that assumed depth", "475 to 500 °C": "self-limited growth, off the film's composition, with solid AlN favoured", "525 °C": "self-limited growth, off the film's composition", "550 °C": "self-limited growth; a dose converts or removes nearly all of the main solid within reach, so the amounts may depend on that assumed depth", "575 °C": "unlimited growth, off the film's composition, with solid C favoured; a dose converts or removes nearly all of the main solid within reach, so the amounts may depend on that assumed depth", "600 °C": "unlimited growth, off the film's composition, with solid C favoured", "625 to 650 °C": "unlimited growth, off the film's composition, with solid C favoured; the precursor by itself deposits more if its residues can form Ni3C (which is unstable to its elements at 300 °C, and so stands for an impure film)"}, "rev-vdW-DF2, if a metal atom can join or leave the film with one halogen, as at a kink": {"50 to 75 °C": "no growth of NiAl, with solid C favoured", "100 °C": "self-limited growth, off the film's composition, with solid C favoured", "125 to 175 °C": "no growth of NiAl, with solid C favoured", "200 to 325 °C": "no growth of NiAl, with solid AlN favoured", "350 to 375 °C": "self-limited growth, off the film's composition, with solid AlN favoured", "400 °C": "self-limited growth, off the film's composition, with solid C favoured", "425 °C": "self-limited growth, off the film's composition, with solid C favoured; a dose converts or removes nearly all of the main solid within reach, so the amounts may depend on that assumed depth", "450 to 650 °C": "self-limited growth, off the film's composition; a dose converts or removes nearly all of the main solid within reach, so the amounts may depend on that assumed depth"}}, "one_simulated_cycle": {"about": "Cycle 100 of rev-vdW-DF2's simulation at 375 °C, on each nm². Only the largest amounts are given.", "doses": [{"dose": "Ni(tmeda)Cl2", "gases_given_off_less_taken_up": {"H2(g)": 4.6, "Ni(tmeda)Cl2(g)": -1.5, "C2H2(g)": 1.2, "Al(CH3)2Cl(g)": 0.79, "Al(CH3)Cl2(g)": 0.78, "tmeda(g)": 0.51, "HCN(g)": 0.45}, "left_after_its_purge": {"Al*": 12, "NCHCHN*": 4.7, "Al(CH3)*": 2.9, "AlCl*": 0.52, "C2*": 0.35, "CH3N(C)CH2CH2N*": 0.19}, "change_in_solids": {"Ni2Al3(s)": 0.57, "NiAl3(s)": -0.51, "Ni3Al4(s)": 0.26, "NiAl(s)": 0.088, "Al(s)": -0.032}}, {"dose": "Al(CH3)2Cl", "gases_given_off_less_taken_up": {"Al(CH3)2Cl(g)": -72, "Al(CH3)Cl2(g)": 35, "Al(CH3)3(g)": 30, "CH3(g)": 15, "AlCl(g)": 2.7, "H2(g)": 0.91, "AlH(CH3)2(g)": 0.51}, "left_after_its_purge": {"Al*": 13, "Al(CH3)*": 6.3, "NCHCHN*": 4.8, "C2*": 0.61, "CH3N(C)CH2CH2N*": 0.084}, "change_in_solids": {"Ni2Al3(s)": 0.25, "Ni3Al4(s)": -0.16, "NiAl(s)": -0.068, "NiAl3(s)": 0.051}}, {"dose": "H2", "gases_given_off_less_taken_up": {"C2H2(g)": 1.6, "HCN(g)": 0.9, "NH3(g)": 0.52, "H2(g)": -0.1, "CH2NH(g)": 0.08, "C2H4(g)": 0.046, "CH4(g)": 0.039}, "left_after_its_purge": {"Al*": 13, "Al(CH3)*": 5.4, "NCHCHN*": 3.5, "N*": 1.1, "C2*": 0.38, "CN*": 0.075}, "change_in_solids": {"NiAl3(s)": 0.59, "Ni2Al3(s)": -0.18, "Ni3Al4(s)": -0.07, "Al(s)": 0.035}}]}, "simulated_window_up_to_400_°C": {"rev-vdW-DF2": "none", "r²SCAN+rVV10": "none", "optB88-vdW": "none", "RPBE": "none", "agreement": "No functional has one.", "rev-vdW-DF2, if every adsorbate crowds every other": "none", "rev-vdW-DF2, if the steps whose tops weren't found have no barrier": "none", "rev-vdW-DF2, if a metal atom can join or leave the film with one halogen, as at a kink": "none", "self-limited growth, without the window's other conditions": {"rev-vdW-DF2": "100 and 350 to 400 °C", "r²SCAN+rVV10": "none", "optB88-vdW": "75 to 175 and 325 to 400 °C", "RPBE": "none"}}}